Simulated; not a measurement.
{"formula": "Ca2ZrSe4", "space_group": "Pbam", "property": "electronic permittivity and Born charges", "method": {"name": "HSE06 perturbation theory, with the ions held, on the structure from r²SCAN+rVV10", "program": "dft", "known_error": "In our tests of HSE06 on 19 crystals without moments, the electronic permittivity was typically 2% from the measured one, and at worst 35% too low."}, "notes": ["The indices and the reflectance, at normal incidence, hold well below the gap and above the vibrations, and the polarisability is by Clausius and Mossotti's relation. A single permittivity is a mean over directions, and the single index and the reflectance follow from the mean electronic permittivity. The principal indices are listed lowest first, and the birefringence is their spread.", "Tensors have x along a and y in the plane of a and b, and a Born tensor is that of the atom at its site's listed position, with a row for each direction of the field. An element's sites are numbered in the structure's order.", "The structure's stability wasn't tested in HSE06.", "The remaining notes are on the crystal's structure and ground state.", "The gap in r²SCAN+rVV10 is typically 20 to 30% too narrow, by our tests."], "caution": "Some of these results are doubtful; see the notes after them.", "values": {"electronic_permittivity": 6.71, "refractive_index": 2.59, "principal_refractive_indices": [2.479, 2.564, 2.724], "birefringence": 0.245, "reflectance_below_the_gap": 0.196, "electronic_polarisability_Å3_per_formula_unit": 28.2, "electronic_permittivity_tensor": [[6.14, 0, 0], [0, 6.58, 0], [0, 0, 7.42]], "born_charges_e": [{"site": "Ca", "mean": 2.49, "tensor": [[2.91, 0.31, 0], [0.66, 2.42, 0], [0, 0, 2.14]]}, {"site": "Zr", "mean": 5.4, "tensor": [[3.61, -0.55, 0], [-0.43, 5.09, 0], [0, 0, 7.51]]}, {"site": "Se1", "mean": -2.74, "tensor": [[-2.64, -0.32, 0], [-0.44, -1.91, 0], [0, 0, -3.68]]}, {"site": "Se2", "mean": -2.45, "tensor": [[-2.07, 0.32, 0], [0.39, -3.05, 0], [0, 0, -2.21]]}]}, "structure": {"cell": {"a": 7.302, "b": 12.232, "c": 4.029}, "sites": [["Ca", "4g", 0.0992, 0.3171, 0], ["Zr", "2b", 0, 0, 0.5], ["Se", "4g", 0.2413, 0.046, 0], ["Se", "4h", 0.118, 0.794, 0.5]], "relaxed_in": "r²SCAN+rVV10", "starting_structure": "a calculated one from the Alexandria database"}, "ground_state": {"method": "r²SCAN+rVV10", "program": "dft", "energy_above_hull_meV_per_atom": 53, "magnetic_order": "none"}, "notes_on_the_results": {"notes": ["Those differ slightly, which adds to the error of any difference between the runs, and can by itself fail a check.", "The field's k-mesh was a little too coarse. So HSE06's response is corrected by two thirds of the change that r²SCAN shows from that mesh to a converged one, since HSE06's electronic permittivity changed by about that share in our tests. Uncorrected, the mean electronic permittivity is 6.55.", "Where the gap without exact exchange is narrow or closed, as it is here, HSE06's electronic permittivity can be far off."]}, "run_times": {"this_property": ["HSE06 single point (14 atoms, 24 k-points): 37 s on 16 vCPUs (Intel Xeon).", "HSE06 DFPT permittivity and Born charges with their ground state (14 atoms, 24 k-points): 19 min on 32 vCPUs (Intel Xeon).", "r²SCAN DFPT permittivity and Born charges with their ground state (14 atoms, 24 k-points): 2.9 min on 16 vCPUs (Intel Xeon).", "r²SCAN DFPT permittivity and Born charges with their ground state (14 atoms, 72 k-points, further k-points of its own for the field's response): 98 s on 16 vCPUs (AMD EPYC).", "Together these used 12 vCPU-hours."]}}